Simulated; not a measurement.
{"formula": "Ni9InSb2", "space_group": "P4/mmm", "property": "Bader charges", "method": {"name": "r²SCAN, with Bader's analysis of the density", "program": "our DFT code", "known_error": "In our tests on over 100 crystals, our DFT code's and VASP's mean charges of an element differed by 0.01 e in the median, and by about 0.3 e at most, in perchlorates, where our DFT code's match a calculation with all the electrons."}, "notes": ["Sites are numbered by element in the order of the structure's list, and are given only where an element's atoms differ by 0.05 e or more.", "A Bader charge is not an oxidation state: in a salt it's usually smaller, and in an alloy it also counts how the atoms share the space.", "Our own script averages the atoms' charges, and gives any maximum of the density on a bond between two like atoms of a non-metal or metalloid to those atoms.", "Electrons between the atoms, as in an electride, count as an atom's unless the density has a maximum there.", "The values leave out spin–orbit coupling."], "values": {"mean_charges_e": {"Ni": -0.14, "In": 0.54, "Sb": 0.35}, "charges_of_unlike_sites_e": {"Ni1": -0.18, "Ni2": -0.11, "Ni3": -0.12, "Ni4": -0.15}, "mean_basin_volumes_Å3": {"Ni": 11.6, "In": 14.2, "Sb": 16.0}}, "structure": {"cell": {"a": 3.691, "c": 11.059}, "sites": [["Ni", "1a", 0, 0, 0], ["Ni", "2e", 0, 0.5, 0.5], ["Ni", "2g", 0, 0, 0.3372], ["Ni", "4i", 0, 0.5, 0.1696], ["In", "1c", 0.5, 0.5, 0], ["Sb", "2h", 0.5, 0.5, 0.331]], "relaxed_in": "r²SCAN", "starting_structure": "a calculated one from the Alexandria database"}, "ground_state": {"method": "r²SCAN", "program": "our DFT code", "energy_above_hull_meV_per_atom": 31, "magnetic_order": "none"}, "run_times": {"this_property": ["Our DFT code, r²SCAN single point with Bader charges (12 atoms, 588 k-points): 59 s on 4 vCPUs (AMD EPYC)."]}}